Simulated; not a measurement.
{"step": "CH3F* → CH3* + F*", "face": "NbSi₂(10-12)", "about": "Part of a network of reactions for the thermal atomic layer deposition of NbSi2 on itself. The slab was cut from the crystal at rev-vdW-DF2's lattice (a = 4.810, c = 6.607 Å), and is 7.6 Å thick, with its lowest 52% of atoms held and Si outermost. In rev-vdW-DF2 it had the lowest surface energy, by only 1 to 3%, of 24 endings of 6 low-index faces that aren't polar, each in its smallest cell, at chemical potentials midway between those of the film's equilibria with its two neighbouring solids. In rev-vdW-DF2's tests of this slab with Cl, CO and an adatom, a finer k-mesh than the energies' moved an energy of adsorption by up to 0.006 eV (0.5%), a wider cell (where the site was the same) by 0.01 eV (1.0%), and more held layers by 0.03 eV (2.5%), where the percentages are of those energies' mean size.", "method": "Plane-wave PAW DFT in our DFT code. rev-vdW-DF2 made the structures and vibrations, from starts that learned potentials proposed, and r²SCAN+rVV10, optB88-vdW and RPBE are single points on those structures. optB88-vdW is close kin to rev-vdW-DF2, so their agreement shows little, and RPBE has no dispersion, so it binds large fragments too weakly. A star marks what is adsorbed. Each fragment is alone in its cell on a clean face, where a film that grows is crowded and rough. Energies are electronic, with no zero-point energy unless they say so. The slab is Nb27Si60, with its lowest 45 atoms held, in a cell of 1.53 nm² by 25 Å, with a dipole correction. Its k-mesh is 2×2 shifted for structures and 3×3 shifted for energies, which are extrapolated from a Gaussian smearing of 0.2 eV. Each energy had a search for lower electronic states. rev-vdW-DF2's also tested for a magnet, and the other methods have spin only where it found one. Wavenumbers are with the slab held still, so by the reduced mass the stretch of a bond to one of its atoms is too low, by up to about half where that atom is much the lighter. Reactants and products are each at their lowest found, and apart, from runs that aren't among those timed here. Free molecules and solids were relaxed in rev-vdW-DF2 too, in cells and meshes of their own, and each method has one cutoff for them and the slab. Atoms count as bonded within 1.22 times the sum of their covalent radii plus 0.1 Å, and hollows of different stacking aren't told apart.", "search": "The learned potential PET-MAD began 18 scans and 40 guesses with the bonds half made, and refined the lowest, which it also tried at 24 other places. Another learned potential climbed from 32 copies of the lowest tops. DFT tried 4 of the lowest paths, and a lower one may exist. Moves between sites and conformers are taken to be faster than the step. One calculator jumped between all these structures, which is the likely cause of any warning on its trajectory's energy.", "known_errors": ["Against 15 barriers of small molecules on Ru, Rh, Ir and NiAl, derived from measurements (three are those of functionals that match molecular beams, one of them RPBE), the mean absolute error was 0.41 eV (46% of the mean size) in rev-vdW-DF2, 0.50 (55%) in r²SCAN+rVV10, 0.35 (39%) in optB88-vdW and 0.16 (18%) in RPBE. On average rev-vdW-DF2 put the 7 from the gas 0.56 eV (77%) too low, the 5 splittings on the surface 0.29 eV (31%) too low and the 3 recombinations 0.28 eV (22%) too high. In rev-vdW-DF2, 29 differences between them of over 0.2 eV (0.87 on average) were 58% off, and 86% had the right sign. So rev-vdW-DF2 missed our pass mark (0.2 eV and 25%, with differences under 50% off and 85% right in sign). RPBE met it. Trends between faces are barely tested. No measured case had a halogen, a precursor or a large ligand, or was on Mo or a silicide.", "A random 162 steps were searched again on PET-MAD alone, about three times as hard and from another seed. In rev-vdW-DF2 its top was over 0.1 eV lower (about 14% of a typical barrier) in 24, and that much higher in 11. Only 10 of the lower ones were converged saddles that lead to the products, and those were at most 0.5 eV lower.", "As a test of the program alone, VASP made r²SCAN+rVV10 single points on the same structures for 1099 steps of smaller fragments without spin. Its barriers differed from our DFT code's by a mean 0.004 eV (0.6% of their mean size), and by at most 0.03."], "outcome": "The top is a saddle that was converged on DFT's forces, with a negative curvature along its mode. DFT relaxations from its two sides gave the structures before and after it. Those could stop at 0.05 eV/Å, so either may be a shelf and no true minimum.", "top_above_the_reactants_eV": {"rev-vdW-DF2": 0.76, "r²SCAN+rVV10": 0.78, "optB88-vdW": 0.73, "RPBE": 0.8, "range": "0.07 eV, 9% of their mean size (0.05 eV without RPBE)"}, "top_above_the_free_molecule_eV": {"rev-vdW-DF2": 0.54, "r²SCAN+rVV10": 0.49, "optB88-vdW": 0.47, "RPBE": 0.95, "range": "0.48 eV, 78% of their mean size (0.07 eV without RPBE)", "signs": "agree"}, "reaction_energy_eV": {"rev-vdW-DF2": -2.25, "r²SCAN+rVV10": -2.49, "optB88-vdW": -2.22, "RPBE": -1.98, "range": "0.51 eV, 23% of their mean size (0.27 eV without RPBE)", "signs": "agree"}, "rates": {"about": "By transition-state theory, at kT/h over the highest in free energy of the top and the two sides, with no tunnelling, diffusion or count of equivalent paths. Where two fragments meet, a constant is per site, and is to be multiplied by both coverages. The adsorbate's atoms vibrate harmonically on a rigid slab, with imaginary modes and those under 50 cm⁻¹ raised to that, which understates the entropy of what is loosely bound.", "°C": [200, 300, 400], "forward": {"rev-vdW-DF2_zero_point_change_to_the_top_eV": -0.11, "rev-vdW-DF2_prefactor_over_the_top_at_300_°C_per_s": "9.5e+12", "log10_rate_constant_per_s": {"rev-vdW-DF2": [5.9, 7.2, 8.2], "r²SCAN+rVV10": [5.7, 7.1, 8.0], "optB88-vdW": [6.2, 7.5, 8.4], "RPBE": [5.5, 6.9, 7.9], "range": [0.7, 0.6, 0.5], "range_without_RPBE": [0.5, 0.4, 0.4]}}, "backward": {"rev-vdW-DF2_zero_point_change_to_the_top_eV": -0.04, "rev-vdW-DF2_prefactor_over_the_top_at_300_°C_per_s": "6.1e+14", "log10_rate_constant_per_s": {"rev-vdW-DF2": [-17.0, -11.3, -7.4], "r²SCAN+rVV10": [-19.7, -13.6, -9.3], "optB88-vdW": [-16.4, -10.8, -6.9], "RPBE": [-14.4, -9.2, -5.6], "range": [5.3, 4.4, 3.7], "range_without_RPBE": [3.3, 2.8, 2.4]}}, "from_the_gas": {"about": "Of an ideal gas that is trapped at every collision, and then either leaves or takes this step, on 15 sites a nm².", "collisions_per_site_and_s_at_10_Pa": [14000.0, 13000.0, 12000.0], "log10_chance_per_collision": {"rev-vdW-DF2": [-7.0, -5.9, -5.1], "r²SCAN+rVV10": [-6.4, -5.4, -4.7], "optB88-vdW": [-6.3, -5.3, -4.6], "RPBE": [-11.4, -9.5, -8.2], "range": [5.1, 4.2, 3.6], "range_without_RPBE": [0.7, 0.6, 0.5]}}}, "in_rev-vdW-DF2": {"apart": {"CH3F*": "F to 1 Nb", "CH3*": "C to 1 Nb and 1 Si; H to 1 Nb", "F*": "F to 1 Nb and 1 Si"}, "along_the_path": {"before": {"eV_against_the_top_on_the_structures_mesh": -0.73, "parting_C1–F5_Å": 1.4, "bonded": "no bond to the slab"}, "top": {"eV_against_the_top_on_the_structures_mesh": 0.0, "parting_C1–F5_Å": 1.92, "bonded": "F to 1 Si"}, "after": {"eV_against_the_top_on_the_structures_mesh": -2.39, "parting_C1–F5_Å": 2.67, "bonded": "C to 1 Si; F to 1 Nb and 1 Si"}}, "at_the_top": {"bonds_to_the_slab_Å": {"F5–Si(s)": [1.76]}, "own_bonds_Å": {"C1–H2": 1.09, "C1–H3": 1.09, "C1–H4": 1.09}, "bader_charge_e": -0.48, "bader_charges_e": {"C1": 0.08, "H2": 0.08, "H3": 0.07, "H4": 0.08, "F5": -0.79}, "work_function_eV": {"clean": 4.98, "with_it": 4.57}, "moment_of_the_cell_μB": 0.37, "largest_move_of_a_slab_atom_Å": 0.08, "wavenumbers_cm-1": "306i 24 42 59 120 134 371 685 691 1015 1368 1370 3022 3193 3208", "structure_Å": "C1 0.00 0.00 2.64; H2 -0.20 -0.69 3.46; H3 -0.80 0.67 2.31; H4 1.03 0.29 2.43; F5 -0.21 -1.33 1.28; Si(s) 0.12 -1.06 -0.43"}}, "notes": ["In RPBE the reactant lies above the free molecule at this structure, so that method's rates here mean little.", "The top's structure and vibrations were found without spin. Its single point has spin, which lowers it by 0.02 eV in rev-vdW-DF2.", "No barrier was sought between the gas and its adsorbed state."], "doubts": ["Some of these results are doubtful; see the notes after them."], "notes_on_the_results": {"doubts": ["The top has a force of 0.47 eV/Å in the run that gave its energy."]}, "run_times": ["a search for a fragment's poses with the learned potential PET-MAD (92 atoms): 291 s on 16 vCPUs (Intel Xeon).", "a search for a step's saddles with the learned potential PET-MAD (92 atoms): 709 s on 16 vCPUs (AMD EPYC).", "rev-vdW-DF2 search for a saddle and its ends in our DFT code, with the learned potential PET-MAD choosing the steps, 2 runs (92 atoms): 678 to 5,050 s each on 16 vCPUs (AMD EPYC, Intel Xeon).", "rev-vdW-DF2 relaxation of a slab in our DFT code (87 atoms): 33 s on 16 vCPUs (AMD EPYC).", "rev-vdW-DF2 single point on a slab in our DFT code, with a search for lower electronic states, 3 runs (87 to 92 atoms): 16 to 343 s each on 16 vCPUs (AMD EPYC).", "r²SCAN+rVV10 single point on a slab in our DFT code, with a search for lower electronic states, 2 runs (87 to 92 atoms): 89 to 234 s each on 16 vCPUs (AMD EPYC).", "optB88-vdW single point on a slab in our DFT code, with a search for lower electronic states, 2 runs (87 to 92 atoms): 48 to 510 s each on 16 vCPUs (AMD EPYC, Intel Xeon).", "RPBE single point on a slab in our DFT code, with a search for lower electronic states, 2 runs (87 to 92 atoms): 24 to 427 s each on 16 vCPUs (AMD EPYC, Intel Xeon).", "searches for saddles and their ends with a learned potential, and not DFT (92 atoms): 10 s on one shared H100.", "rev-vdW-DF2 force constants of an adsorbate by finite differences in our DFT code (92 atoms): 416 s on 16 vCPUs (AMD EPYC)."]}